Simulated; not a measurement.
{"formula": "LaNi3Pt2", "space_group": "Cmmm", "property": "optical response and colour of a metal", "method": {"name": "r²SCAN", "program": "our DFT code", "known_error": "In our tests on 21 metals, its reflectance near 633 nm missed the measured one by 4 percentage points in the median, but by 19 to 28 in copper, TiN and AuAl₂, and in an earlier test by 38 in VN."}, "notes": ["The spectrum is that of independent particles, without local fields or spin–orbit coupling. The free electrons' damping isn't calculated, but taken as 0.1 eV. The transitions between bands are smeared by 0.1 eV, and their lifetimes, which would smooth peaks and dips, are left out.", "A reflectance is a flat surface's at normal incidence, and the colour is that of its mirror reflection in daylight. They and ε are means over polarisations. The film is free-standing and has that mean ε, and the sunlight is AM1.5G. The sphere is far smaller than the wavelength, and a value for a range is a mean over photon energy.", "These are the figures of the magnetic order that is given, and can change much with that order. The plasma energy and colour can be far off if the moments are false. r²SCAN misplaces the f levels of La, so the transitions from or to them are unreliable.", "The lowest plasmon is taken as the first energy at which ε₁ rises through zero with an ε₂ under 2, or under 5 if that zero is sharp.", "The remaining notes are on the crystal's structure and ground state.", "r²SCAN can give a metal moments that are too large, or that the real one lacks, and can choose the wrong order."], "values": {"unscreened_plasma_energy_of_free_electrons_eV": 3.97, "least_unscreened_plasma_energy_over_polarisations_eV": 3.66, "polarisation_of_plasmon_and_onset": "along c", "lowest_plasmon_eV": null, "interband_onset_eV": null, "reflectance_percent": {"450 nm": 57, "550 nm": 59, "633 nm": 62, "650 nm": 62}, "permittivity_at_633_nm": {"ε1": -5.1, "ε2": 26}, "interband_ε2": {"0.5 eV": 57, "0.75 eV": 46, "1 eV": 42, "1.25 eV": 37, "1.5 eV": 33, "2 eV": 25, "3 eV": 13, "5 eV": 6.5}, "plasmonic_quality_−ε1/ε2_at_633_nm": 0.2, "colour_CIELAB": {"L*": 82, "a*": 1, "b*": 2, "C*": 3}, "sunlight_absorbed_by_an_opaque_piece_percent": 38, "daylight_through_a_10_nm_film_percent": 20, "width_of_hyperbolic_range_eV": 0.0, "absorption_of_a_small_sphere_in_water_um2_per_um3": {"400 to 700 nm": 15, "700 to 1350 nm": 4.0}, "mean_interband_ε2_from_800_to_2500_nm": 42}, "structure": {"cell": {"a": 5.412, "b": 8.687, "c": 4.047}, "sites": [["La", "2a", 0, 0, 0], ["Ni", "2c", 0.5, 0, 0.5], ["Ni", "4i", 0, 0.3488, 0], ["Pt", "4f", 0.25, 0.25, 0.5]], "relaxed_in": "r²SCAN", "starting_structure": "a guess, made by putting other elements into another crystal's structure, and relaxing or resizing it with learned potentials"}, "ground_state": {"method": "r²SCAN", "program": "our DFT code", "energy_above_hull_meV_per_atom": 0, "magnetic_order": "ferromagnetic"}, "repeats": [{"of": "a metal's optical spectrum", "report": ["Where the record gives no value, any figure that this repeat has for it isn't a value either.", "Optical spectrum by independent particles, in VASP with r²SCAN, on the structure that r²SCAN relaxed in our DFT code, without local fields or spin–orbit coupling. It takes from our DFT code what the highest bands add to ε₁. The free electrons' damping isn't calculated, but taken as 0.1 eV. VASP smears the transitions by 0.25 eV, against 0.1 in our DFT code, so more of the lowest ones' absorption can show at 0.5 eV.", "The free electrons' plasma energy is 3.97 eV (3.7 along a, 3.9 along b and 4.3 along c). The plasmon is given for light polarised along c, where the crystal conducts best. That polarisation's ε₁ first rises through zero at 8.69 eV, but with an ε₂ of 2.6 that is too damped to count as a plasmon. With such a loss a zero counts only if its width is under a fifth of its energy, and this one's width is 5.27 eV. That polarisation has no plasmon up to 24 eV.", "The transitions between bands give a mean ε₂ of 76 at 0.5 eV, 50 at 1 eV, 21 at 2 eV, 12 at 3 eV and 6.3 at 5 eV. For light polarised along c, their ε₂ is already over 1 at 0.3 eV, the lowest energy that is looked at, so no onset is given.", "At 633 nm (1.96 eV) the mean ε is −8.3 + 22i, so that −ε₁/ε₂ is 0.38, and a flat surface reflects 64%, as a mean over polarisations. By axis, ε is −6.0 + 25i along a, −4.2 + 21i along b and −15 + 19i along c. By axis it reflects 62% along a, 58% along b and 70% along c, a contrast of 12 points.", "It reflects 57% at 450 nm, 60% at 550 nm and 64% at 650 nm. In daylight that is a lightness L* of 82, with a* = 2 (red is positive and green negative) and b* = 3 (yellow is positive and blue negative), for a chroma of 3.", "An opaque piece absorbs 36% of sunlight (AM1.5G), and a free film 10 nm thick, with its ε averaged over directions, would pass 22% of daylight.", "A sphere of it in water, far smaller than the wavelength, has a cross-section for absorption, in μm² for each μm³, of 16 from 400 to 700 nm and 3.7 from 700 to 1350 nm, as means over photon energy. It has no strong, clear peak between 0.5 and 5 eV, but rises to 79 by 5 eV. The sphere's plasmon needs ε₁ near −3.5 and a small ε₂.", "From 800 to 2500 nm the transitions between bands give a mean ε₂ of 50. Within that range their ε₂ is 76 at 0.5 eV, 57 at 0.75 eV, 50 at 1 eV, 42 at 1.25 eV and 35 at 1.5 eV.", "From 0.75 eV to 1.39 eV, ε₁ is negative for one polarisation and positive for another. But to count as hyperbolic it has to be larger in size than ε₂ in both, and no such range is 0.05 eV wide. Within that stretch it comes nearest at 1.10 eV, where ε is 6.0 + 46i along a, −6.6 + 38i along b and −18 + 59i along c.", "These values are from the mean of the spectra on several k-meshes, whose plasma energies are 3.9, 4.0 and 4.0 eV."]}], "notes_on_the_results": {"notes": ["The free electrons' plasma energy is 3.97 eV (3.7 along a, 3.9 along b and 4.3 along c). The plasmon is given for light polarised along c, where the crystal conducts best. That polarisation's ε₁ first rises through zero at 8.47 eV, but with an ε₂ of 2.7 that is too damped to count as a plasmon. With such a loss a zero counts only if its width is under a fifth of its energy, and this one's width is 5.33 eV. That polarisation has no plasmon up to 24 eV.", "For light polarised along c, the ε₂ of the transitions between bands is already over 1 at 0.3 eV, the lowest energy that is looked at, so no onset is given.", "At 633 nm, depending on the polarisation, it reflects 62% along a, 59% along b and 65% along c, a contrast of 6 points.", "The absorption of a small sphere of it in water has no strong, clear peak between 0.5 and 5 eV, but rises to 78 μm² per μm³ by 5 eV. The sphere's plasmon needs ε₁ near −3.5 and a small ε₂.", "From 0.63 eV to 1.84 eV, ε₁ is negative for one polarisation and positive for another. But to count as hyperbolic it has to be larger in size than ε₂ in both, and no such range is 0.05 eV wide. Within that stretch it comes nearest at 1.36 eV, where ε is 10 + 35i along a, 2.1 + 31i along b and −14 + 41i along c."]}, "run_times": {"this_property": ["Our DFT code, r²SCAN single point with independent-particle optics (6 atoms, 960 k-points, 480-point k-mesh for the optics, 119 bands, k·p interpolation between the k-points, spin-polarised): 3.8 min on 4 vCPUs (AMD EPYC)."]}}